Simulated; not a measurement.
{"formula": "Ni3Pt2Cu2", "space_group": "C2/m", "property": "electric field gradients and quadrupole couplings", "method": {"name": "r²SCAN", "program": "our DFT code", "known_error": "These runs use our DFT code's usual PAW data, as the ground state did."}, "notes": ["The gradients are for atoms at rest. Vzz is the tensor's principal value of largest size. A coupling is the size of eQVzz/h, for the isotope's tabulated quadrupole moment Q (Stone, IAEA, INDC(NDS)-0833, 2021). A site's number counts its element's sites in the structure's order.", "Spin–orbit coupling is left out, which can move the gradients at and beside Pt. In our tests it moved some heavy elements' by next to nothing, and Bi's in Bi₂Se₃ by over half.", "We haven't compared a gradient at Pt with measurement, so the known error doesn't cover it.", "The gradients are those of the magnetic state, whose order, uneven filling of the orbitals or slight distortion can give a site a gradient or an asymmetry that the structure's symmetry forbids. Where it makes a site's atoms differ, the largest is given. An NQR line leaves out the hyperfine field of that order, which would split it.", "The remaining notes are on the crystal's structure and ground state.", "r²SCAN can give a metal moments that are too large, or that the real one lacks, and can choose the wrong order."], "caution": "Some of these results are doubtful; see the notes after them.", "values": {"sites": {"Ni1": {"Vzz_1e21_V_per_m2": 0.77, "asymmetry": 0.77, "isotope": "61Ni", "quadrupole_coupling_size_MHz": 3.03, "highest_NQR_line_MHz": 1.66}, "Ni2": {"Vzz_1e21_V_per_m2": -1.89, "asymmetry": 0.72, "isotope": "61Ni", "quadrupole_coupling_size_MHz": 7.39, "highest_NQR_line_MHz": 4.0}, "Pt": {"Vzz_1e21_V_per_m2": -2.9, "asymmetry": 0.57, "Vzz_axis": "at 54° to its shortest bond (to Ni)"}, "Cu": {"Vzz_1e21_V_per_m2": 1.58, "asymmetry": 0.47, "isotope": "63Cu", "quadrupole_coupling_size_MHz": 8.4, "highest_NQR_line_MHz": 4.35}}}, "structure": {"cell": {"a": 8.105, "b": 3.725, "c": 5.777, "beta": 98.55}, "sites": [["Ni", "2a", 0, 0, 0], ["Ni", "4i", 0.429, 0, 0.292], ["Pt", "4i", 0.2875, 0, 0.8496], ["Cu", "4i", 0.1369, 0, 0.4279]], "relaxed_in": "r²SCAN", "starting_structure": "a calculated one from the Alexandria database"}, "ground_state": {"method": "r²SCAN", "program": "our DFT code", "energy_above_hull_meV_per_atom": 68, "magnetic_order": "ferromagnetic"}, "notes_on_the_results": {"notes": ["By Löwdin's projections in our DFT code, Pt's d orbitals hold 9.10 electrons, and dxy + dx²−y² − (dxz + dyz)/2 − dz² is −0.01, with z along the axis of Vzz. These counts move charge from anions to cations, so they compare only between sites with like neighbours, and to about 0.03 electron. A positive imbalance makes Vzz more positive, but uneven p orbitals, which aren't counted, often outweigh it.", "The gradient at Pt is what is left of large parts that cancel.", "The gradient at Ni1 and Ni2 is less sure than the known error says. In our repeats of gradients over 0.3 × 10²¹ V/m² that passed our other checks, our DFT code's and VASP's sizes differed by over a quarter at 17 of 48 sites of Ni, against 4% of the sites of most other elements.", "At Ni1, Ni2 and Cu, a coarser mesh of k-points may change the gradient by up to a quarter, or by 0.04 × 10²¹ V/m² where it is small."]}, "run_times": {"this_property": ["Our DFT code, r²SCAN single point with electric field gradients (7 atoms, 4,732 k-points, spin-polarised): 2.3 min on 16 vCPUs (Intel Xeon).", "Our DFT code, r²SCAN single point with electric field gradients on a coarser k-mesh as a check (7 atoms, 2,304 k-points, spin-polarised): 68 s on 16 vCPUs (Intel Xeon).", "Our DFT code, r²SCAN single point (7 atoms, 1,296 k-points, spin-polarised): 72 s on 16 vCPUs (AMD EPYC).", "Together these used 74 vCPU-minutes."]}}